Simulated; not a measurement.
{"formula": "Hg3S2", "space_group": "Fdd2", "property": "refractive index and optical absorption", "method": {"name": "r²SCAN+rVV10 by independent particles, moved to HSE06's gap, without excitons, local fields, phonons or spin–orbit coupling", "program": "dft", "known_error": "In our tests on 54 crystals with direct gaps over 1.2 eV, it missed the refractive index measured below the gap by 3% on average, while Abbe numbers were about a quarter too high, and absorption near the edge was often only half the measured."}, "notes": ["If p, d or f levels of Hg form a band edge, spin–orbit coupling mixes them, which can brighten a weak or forbidden transition, though not one that parity forbids, and can shrink the spread between polarisations.", "The onsets share the error of HSE06's gap. In our tests on 150 semiconductors to which it gave 1 to 4 eV, HSE06 missed the measured gap by 0.3 eV on average, and was up to about 1 eV too narrow in ionic ones.", "Coordinates of k are in the reciprocal axes of the conventional cell.", "The remaining notes are on the crystal's structure and ground state.", "The gap in r²SCAN+rVV10 is typically 20 to 30% too narrow, by our tests."], "caution": "Some of these results are doubtful; see the notes after them.", "structure": {"cell": {"a": 12.245, "b": 12.781, "c": 6.795}, "sites": [["Hg", "8a", 0, 0, 0], ["Hg", "16b", 0.0523, 0.139, 0.4689], ["S", "16b", 0.0856, 0.2499, 0.839]], "relaxed_in": "r²SCAN+rVV10", "starting_structure": "a calculated one from the Alexandria database"}, "values": {"refractive_index_at_long_wavelengths": 2.81, "electronic_permittivity": 7.92, "refractive_index_at_589_nm": 3.26, "refractive_index_at_589_nm_by_polarisation": {"along a": 3.45, "along b": 3.28, "along c": 3.04}, "birefringence_at_long_wavelengths": 0.221, "birefringence_at_589_nm": 0.403, "abbe_number": null, "onset_of_direct_absorption_at_1_per_μm_eV": 2.18, "onset_above_band_gap_eV": 0.14, "onset_of_direct_absorption_at_10_per_μm_eV": 2.7, "direct_absorption_at_589_nm_per_μm": 0.63, "efficiency_of_an_ideal_solar_cell_0.5_μm_thick_by_direct_absorption_percent": 18.2}, "ground_state": {"method": "r²SCAN+rVV10", "program": "dft", "energy_above_hull_meV_per_atom": 94, "magnetic_order": "none"}, "notes_on_the_results": {"notes": ["Every transition is moved up by 0.37 eV, which makes the least direct gap 2.04 eV, as in HSE06. That is also its band gap.", "The transition across r²SCAN+rVV10's least direct gap, at a point near k = (0.05, 0, 0.77), is weak: its Kane energy 2|p|²/m is 0.24 eV, as a mean over polarisations (0.72 along a, 0.00 along b and 0.00 along c). The first transition at that point whose mean Kane energy is 1 eV or more lies 1.02 eV higher.", "Some polarisation reaches 1 per μm at 2.07 eV, and at 2.39 eV all of them do, a spread of 0.32 eV. By axis, it is first reached at 2.07 eV along a, 2.38 eV along b and 2.39 eV along c.", "Up to 9 eV, the mean ε₂, smoothed by 0.1 eV, has peaks of 9.0 at 3.4 eV and 13 at 4.8 eV.", "Light of 589 nm lies above the direct gap, so the index there is the real part of a complex one, which we haven't tested and which can change fast with the wavelength. The mean index rises by 0.4989 from 656 to 486 nm, for an Abbe number of 4.5, which doesn't count, since the crystal absorbs at or near those wavelengths.", "Sunlight (AM1.5G) offers 13.7 mA/cm² above the band gap of 2.04 eV, of which a film 500 nm thick on a mirror, with no reflection at its front, absorbs 11.4. With only the radiative loss of a perfect absorber with that gap, a film's efficiency would be 18.2%.", "Spin–orbit coupling, which is left out, narrows the least direct gap by 0.06 eV, and may move the onsets by as much."]}, "run_times": {"this_property": ["HSE06 single point with band energies (10 atoms, 45 k-points, bands at 5 k-points): 29 s on 16 vCPUs (Intel Xeon).", "r²SCAN+rVV10 single point with independent-particle optics (10 atoms, 4×4×4 k-mesh, 121 bands, k·p interpolation between the k-points): 74 s on 4 vCPUs (Intel Xeon).", "r²SCAN+rVV10 single point with independent-particle optics (10 atoms, 4×4×4 k-mesh, 1 k-point for the optics, 19 empty bands): 44 s on 4 vCPUs (Intel Xeon).", "Together these used 16 vCPU-minutes."]}}